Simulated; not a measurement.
{"fragment": "Ru(cyclo[CCHCHCHCH])", "formula": "RuC5H4", "covered_by": "N*, 4 in the cell, or 3.9 a nm²", "face": "Ru(0001)", "about": "Part of a network of reactions for the thermal atomic layer deposition of Ru on itself. The slab was cut from the crystal at rev-vdW-DF2's lattice (a = 2.711, c = 4.276 Å), and is 6.4 Å thick, with its lowest 50% of atoms held. In rev-vdW-DF2's tests of this slab with Cl, CO and an adatom, a finer k-mesh than the energies' moved an energy of adsorption by up to 0.01 eV (0.5%), a wider cell (where the site was the same) by 0.01 eV (0.6%), and more held layers by 0.07 eV (3.3%), where the percentages are of those energies' mean size.", "method": "Plane-wave PAW DFT in our DFT code. rev-vdW-DF2 made the structures and vibrations, from starts that learned potentials proposed, and r²SCAN+rVV10, optB88-vdW and RPBE are single points on those structures. optB88-vdW is close kin to rev-vdW-DF2, so their agreement shows little. RPBE has no dispersion, so it binds large fragments too weakly, to the slab and to each other. A star marks what is adsorbed. Energies are electronic, with no zero-point energy unless they say so. PET-MAD ran with D3 dispersion. The slab is Ru64, with its lowest 32 atoms held, in a cell of 1.02 nm² by 25 Å, with a dipole correction. Its k-mesh is 2×2 shifted for structures and 3×3 shifted for energies, which are extrapolated from a Gaussian smearing of 0.2 eV. Each energy had a search for lower electronic states. rev-vdW-DF2's also tested for a magnet, and the other methods have spin only where it found one. In a bond or a structure the slab's atoms are marked (s) and the layer's (l), and z is from the slab's highest atom under the layer alone. Atoms count as bonded within 1.22 times the sum of their covalent radii plus 0.1 Å, and hollows of different stacking aren't told apart. Wavenumbers are with the slab held still, so by the reduced mass the stretch of a bond to one of its atoms is too low, by up to about half where that atom is much the lighter. The layer is held still too, so the stretch of a heavy atom's bond to one of its light atoms can be several times too low. The layer's copies are spectators, and whatever the equation names is added to them. Every structure has that same count, which stay whole on the slab but are arranged anew, and its energy is taken against the layer alone, as its own search arranged it, which needn't be the lowest way. What is added can squeeze the spectators into the rest of a small cell, which can cost more than on a wide face at this coverage. Only a metal atom that is added, bare or in a complex, may bond to spectators, and not if one of its ligands is their like. Any other bond to one counts as another species, and so as another step. Whether such a layer would form, or last at a process's temperature, isn't tested here.", "the_layer_alone_in_rev-vdW-DF2": {"copies_by_their_bonds": {"N to 3 Ru": 4}}, "known_errors": ["Against 9 binding energies of H, O and small molecules on Ru, Rh and Ir, derived from measurements, the mean absolute error was 0.33 eV (29% of the mean size) in rev-vdW-DF2, 0.49 (43%) in r²SCAN+rVV10, 0.33 (29%) in optB88-vdW and 0.29 (25%) in RPBE. In rev-vdW-DF2, all of them were too strong. RPBE's error is mostly that of NH₃ and two alkanes, which it binds too weakly or not at all. In rev-vdW-DF2, 7 differences between them of over 0.2 eV (0.61 on average) were 25% off, and 100% had the right sign. So rev-vdW-DF2 missed our pass mark (0.2 eV and 25%, with differences under 50% off and 85% right in sign). Trends between faces are barely tested. No measured case had a halogen, a precursor or a large ligand, or was on Mo or a compound.", "In all 26 whole reactions that were checked against tabulated enthalpies (of metal halides, carbonyls and RuO₄), all four methods put the way from the gaseous precursor to the film too far uphill, by a mean 1.6 to 1.9 eV a molecule (47% to 57% of the mean size). Their spread doesn't show this error, and how it's shared among the steps is unknown.", "That check is of clean faces. Among spectators only two values were checked, water's binding among O on Ru and CO's barrier to burning among O on Rh (with 0.44 of a layer, against the measured 0.5), and the mean absolute error was 0.18 eV (20% of the mean size) in rev-vdW-DF2, 0.33 (37%) in r²SCAN+rVV10, 0.18 (21%) in optB88-vdW and 0.27 (30%) in RPBE. These are too few for a pass.", "A lower arrangement may exist. A fragment that is no step's reactant has seldom had such a start.", "Of 161 random states and tops on covered faces, a search twice as long from another seed found one lower by over 0.1 eV for 29 (18%), by 1.12 eV at most, and only a higher one for 25. It found one for 1 of the 2 that had none.", "In 14 random cases with no spin in the narrower cells, VASP's r²SCAN+rVV10 gave the saddles' heights over their two ends within 0.008 eV of this program's on average (1.0% of their mean size), and 0.04 eV at worst."], "search": "The learned potential PET-MAD relaxed 56 starts, and then 32 changes to the lowest. Some were set aside, as it broke up (1 start); it bonded to a spectator (1 start). Another learned potential relaxed the lowest again. DFT relaxed 4 of the proposed structures.", "reaction": "Ru(solid) + 5 CH4(g) → Ru(cyclo[CCHCHCHCH])* + 8 H2(g)", "its_energy_eV": {"covered": {"rev-vdW-DF2": 6.1, "r²SCAN+rVV10": 6.76, "optB88-vdW": 6.09, "RPBE": 7.51, "range": "1.42 eV, 21% of their mean size (0.67 eV without RPBE)", "signs": "agree"}, "clean": {"rev-vdW-DF2": 5.39, "r²SCAN+rVV10": 5.91, "optB88-vdW": 5.46, "RPBE": 7.2}}, "rise_from_the_clean_face_eV": {"rev-vdW-DF2": 0.71, "r²SCAN+rVV10": 0.85, "optB88-vdW": 0.63, "RPBE": 0.31, "range": "0.54 eV, 86% of their mean size (0.22 eV without RPBE)", "signs": "agree"}, "in_rev-vdW-DF2": {"bonded": "Ru to 3 Ru; C to 1 Ru; Ru to a spectator's N", "bonded_on_the_clean_face": "Ru to 3 Ru; C to 1 Ru (×5)", "bonds_to_the_slab_Å": {"Ru1–Ru(s)": [2.62, 2.69, 2.96], "C2–Ru(s)": [2.08]}, "own_bonds_Å": {"Ru1–C2": 2.18, "Ru1–C3": 2.27, "C2–C3": 1.46, "Ru1–C5": 2.27, "C3–C5": 1.42, "Ru1–C7": 2.21, "C5–C7": 1.43, "Ru1–C9": 2.15, "C2–C9": 1.47, "C7–C9": 1.43}, "bader_charge_e": 0.22, "bader_charges_e": {"Ru1": 0.6, "C2": -0.24, "C3": -0.11, "C5": -0.1, "C7": -0.1, "C9": -0.1}, "work_function_eV": {"the_layer_alone": 5.59, "with_it": 4.54}, "wavenumbers_cm-1": "65 103 126 171 181 226 330 354 398 543 586 781 785 803 812 855 872 987 1020 1042 1090 1133 1254 1311 1372 1376 3092 3110 3132 3144", "to_the_nearest_spectators_Å": ["Ru1–N(l) 1.91", "H4–N(l) 2.82", "Ru1–N(l) 4.40"], "structure_Å": "Ru1 0.00 0.00 2.18; C2 1.80 -1.22 2.08; C3 0.82 -2.01 2.83; H4 0.44 -2.99 2.53; C5 0.42 -1.30 3.99; H6 -0.34 -1.63 4.70; C7 1.17 -0.08 4.06; H8 1.09 0.68 4.83; C9 2.02 -0.03 2.91; H10 2.72 0.77 2.69; Ru(s) -0.42 -1.44 -0.05; Ru(s) -1.77 0.92 -0.01; Ru(s) 0.99 0.88 -0.08; Ru(s) 2.31 -1.43 0.07; N(l) -0.41 1.60 1.22; N(l) 0.93 -5.31 1.01; N(l) 1.06 4.12 1.07"}, "notes": ["Ru(cyclo[CCHCHCHCH])* is bound differently on the clean face (Ru to 3 Ru; C to 1 Ru (×5)), so the two faces' values are of unlike states."], "doubts": ["Some of these results are doubtful; see the notes after them."], "notes_on_the_results": {"doubts": ["Ru(cyclo[CCHCHCHCH])* on the clean face has a ring that lies on the slab, and holds its Ru by only one carbon, so it's well on the way to splitting."]}, "run_times": ["a search for a fragment's layers with the learned potential PET-MAD (84 atoms): 798 s on 16 vCPUs (AMD EPYC).", "anneals by molecular dynamics, and relaxations with a learned potential, and not DFT (68 atoms): 113 s on one shared H100.", "relaxations with a learned potential, and not DFT, 2 runs (68 to 78 atoms): 1 s each on one shared H100.", "rev-vdW-DF2 relaxation of a slab in our DFT code, 9 runs (68 to 78 atoms): 31 to 221 s each on 16 vCPUs (AMD EPYC, Intel Xeon).", "rev-vdW-DF2 single point on a slab in our DFT code, with a search for lower electronic states, 4 runs (68 to 78 atoms): 24 to 378 s each on 16 vCPUs (AMD EPYC, Intel Xeon).", "a search for a fragment's poses with the learned potential PET-MAD (74 atoms): 343 s on 16 vCPUs (AMD EPYC).", "a search for a fragment's poses among spectators with the learned potential PET-MAD (78 atoms): 213 s on 16 vCPUs (Intel Xeon).", "r²SCAN+rVV10 single point on a slab in our DFT code, with a search for lower electronic states, 2 runs (68 to 78 atoms): 135 to 163 s each on 16 vCPUs (AMD EPYC).", "optB88-vdW single point on a slab in our DFT code, with a search for lower electronic states, 2 runs (68 to 78 atoms): 121 to 167 s each on 16 vCPUs (Intel Xeon).", "RPBE single point on a slab in our DFT code, with a search for lower electronic states, 2 runs (68 to 78 atoms): 36 to 46 s each on 16 vCPUs (AMD EPYC).", "rev-vdW-DF2 force constants of an adsorbate by finite differences in our DFT code, 2 runs (78 atoms): 1,036 to 1,090 s each on 16 vCPUs (Intel Xeon)."]}